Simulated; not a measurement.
{"material": "amorphous SiO₂/largely crystalline HfO₂ with an oxide layer of 75% La and 25% Zr", "family": "dipole layers between amorphous silica and largely crystalline hafnia", "design": {"dopant": "La", "codopant": "Zr", "share": 25}, "added_cations_1e14_per_cm2": {"La": 5.44, "Zr": 1.81}, "method": "Learned potentials made this structure. NEP89 quenched the two films, and PET-MAD relaxed them, and then, with every mass set to 25 u, melted the middle of the stack at 5000 K, held it at 3200 K for 4.5 ps, cooled it to 1400 K in 9 ps and then to 100 K, and relaxed it. r²SCAN at 500 eV (PAW, Γ point, dipole correction) then relaxed it for up to 12 steps, towards 0.12 eV/Å. Atoms tagged 0 stayed where the potentials put them, and those tagged 2 moved as one body. The undoped stacks' and crystalline oxides' values were calculated beforehand in the DFT code, with the same PAW files. A threshold shift is the vacuum step of a blank, which is the same stack with a layer of HfO₂, less this stack's.", "check_against_measurements": "This method missed its check: for six elements, differences between mean shifts were 0.32 V off, where 0.25 was allowed and predicting no change gives 0.44. That supports a large change's direction, and not its size. The other quantities are unchecked. No measured shift was compared for Zr.", "limits": "There is no silicon channel, gate metal or fixed charge, and the layer was put at the interface by hand. The potentials have no explicit long-range electrostatics. PET-MAD's energies favour large dipoles more than r²SCAN's do, so it probably exaggerates differences between layers. The slab's free faces can set its gap. The melt's height is fixed by an assumed volume for each oxide, which the added thickness mostly repeats.", "note": "This is one small glass. Its step scatters from glass to glass by 0.6 to 1.2 V, depending on the layer, so only the mean of many is a prediction. A state's shares are as the DFT code divides it among the atoms, and another division would give other shares.", "zero_of_the_shifts": "The blank only adds HfO₂ to HfO₂, which should shift nothing, yet its vacuum step lies 0.26 ± 0.05 V from that of the stack with no layer, for an unknown cause. So the zero of these shifts is unsure by about that much, and those from the blank were mostly more negative than the measured ones.", "threshold_shift_of_all_cells_V": {"mean": -0.582, "standard_error": 0.071, "cells": 128, "mean_from_the_stack_with_no_layer": -0.317}, "r2SCAN": {"vacuum_step_hafnia_less_silica_eV": -0.814, "slab_gap_eV": 4.349, "highest_filled_state_shares": {"Si": 0.0, "O": 0.93, "Hf": 0.02, "La": 0.05, "Zr": 0.0}, "lowest_empty_state_shares": {"Si": 0.08, "O": 0.48, "Hf": 0.11, "La": 0.25, "Zr": 0.08}, "threshold_shift_V": -0.812, "largest_force_left_eV_per_angstrom": 0.07, "dopants": {"La": {"effective_coordination_number": 5.99, "oxygen_bond_angstrom": 2.457, "share_of_its_oxygens_on_Si": 0.38, "share_of_its_oxygens_on_Hf": 0.58}, "Zr": {"effective_coordination_number": 5.74, "oxygen_bond_angstrom": 2.115, "share_of_its_oxygens_on_Si": 0.08, "share_of_its_oxygens_on_Hf": 0.75}}, "Si_O_Si_bridges": 43, "oxygens_on_one_Si": 10, "O_O_bonds": 0}, "structure_from_the_learned_potentials": {"cell_angstrom": [10.5, 10.5, 30.0], "elements": "Si Si O O Si O O Si O Si Si Si O O O O Si Si O O O O Si O O O O O Si O Si O O O O O Si O Si O Si O O O O O O O O O Si O Si Si Si Si O Si O O O O O Si Si O O O O O O Si O O O O O O Hf O O O O O Hf O O Hf O Hf O O Hf O O O Hf Hf O Hf Hf O O Hf O O O O Hf Hf O Hf Hf Hf O O O O Hf O O O O O O O Hf O Hf Hf O O Hf O O O O Hf Hf Hf O Hf O O La O O Zr La La O La O O La O O O O Zr O O La O O", "tags": "100111101110010111010010101001011010100111000111111010001110000100111010112212212112222221111121121222211212222121211112221111112122212121211122111111111111111111111", "positions_angstrom": [[7.57, 2.438, 14.681], [10.06, 7.42, 6.589], [2.42, 7.739, 7.727], [3.867, 7.862, 9.913], [7.074, 7.976, 14.354], [0.39, 3.486, 9.548], [6.201, 6.165, 10.038], [6.4, 3.985, 7.135], [6.35, 0.147, 11.296], [2.674, 0.416, 12.456], [8.117, 2.836, 11.604], [7.18, 6.887, 6.283], [9.618, 8.591, 7.641], [2.907, 4.282, 12.993], [2.889, 2.609, 8.651], [0.627, 9.614, 10.269], [10.342, 4.529, 10.616], [7.442, 5.048, 9.809], [6.654, 5.325, 6.193], [9.063, 5.43, 10.073], [2.307, 5.9, 5.932], [6.117, 7.909, 5.552], [2.921, 4.955, 11.536], [0.992, 3.598, 7.126], [3.814, 4.203, 10.378], [8.722, 7.001, 5.723], [1.829, 9.535, 12.634], [6.251, 1.048, 8.699], [8.091, 9.01, 8.006], [6.444, 3.479, 15.236], [3.432, 8.661, 8.578], [2.338, 0.934, 10.897], [2.494, 9.356, 18.768], [0.709, 1.144, 8.573], [7.13, 3.982, 10.995], [4.889, 4.062, 7.705], [9.87, 7.402, 13.546], [2.571, 5.163, 8.406], [4.986, 8.916, 6.177], [4.218, 10.41, 12.565], [1.615, 0.208, 9.599], [6.311, 9.36, 13.787], [0.806, 8.001, 5.685], [0.138, 6.085, 7.35], [6.625, 2.439, 6.554], [10.449, 7.861, 12.102], [8.197, 1.666, 10.479], [3.798, 4.247, 16.383], [9.625, 3.566, 11.79], [10.267, 8.356, 14.802], [4.99, 7.056, 10.776], [2.778, 10.134, 8.57], [0.357, 9.424, 11.892], [1.266, 2.675, 8.46], [3.678, 4.028, 8.772], [6.469, 0.862, 7.074], [3.994, 6.204, 11.786], [5.607, 9.663, 12.328], [2.676, 6.257, 18.815], [7.447, 4.266, 8.334], [7.717, 10.283, 7.018], [4.834, 8.659, 7.783], [3.55, 8.438, 5.49], [7.176, 0.5, 9.968], [1.484, 5.181, 7.18], [7.299, 7.582, 7.768], [2.271, 1.454, 13.61], [7.903, 9.618, 9.493], [8.244, 7.521, 13.372], [5.354, 0.035, 6.15], [5.678, 8.17, 11.697], [2.321, 7.546, 6.112], [1.808, 10.374, 16.532], [10.009, 1.091, 17.214], [3.644, 4.333, 24.458], [6.09, 7.827, 24.506], [7.755, 0.9, 20.841], [6.41, 6.075, 22.694], [7.526, 0.827, 22.974], [10.38, 6.101, 18.932], [3.689, 6.072, 22.498], [4.91, 8.04, 20.443], [2.404, 0.768, 20.881], [8.943, 9.575, 22.497], [7.527, 4.326, 22.98], [8.897, 7.828, 24.455], [3.643, 0.828, 24.449], [2.278, 7.824, 22.976], [6.085, 0.823, 24.499], [2.444, 5.667, 16.927], [4.224, 10.04, 15.504], [5.62, 1.044, 17.339], [9.006, 9.572, 20.282], [0.716, 4.912, 16.35], [8.891, 0.829, 24.45], [7.906, 2.477, 18.68], [1.078, 7.708, 19.249], [10.191, 6.075, 24.083], [1.348, 7.553, 17.13], [2.278, 4.326, 22.98], [4.943, 9.573, 24.078], [6.408, 2.577, 22.692], [1.163, 9.576, 22.696], [6.315, 7.863, 19.015], [2.43, 7.754, 20.875], [6.089, 4.322, 24.51], [7.367, 9.699, 18.882], [8.937, 2.58, 22.498], [4.94, 6.074, 24.086], [2.275, 0.827, 22.978], [3.688, 2.583, 22.499], [8.908, 6.256, 20.281], [7.53, 7.825, 22.98], [3.549, 2.409, 20.192], [1.159, 6.075, 22.689], [10.312, 9.247, 18.658], [9.158, 2.718, 15.001], [10.15, 7.88, 20.745], [9.12, 2.522, 20.302], [8.895, 4.333, 24.456], [3.691, 9.573, 22.493], [1.158, 2.576, 22.688], [4.883, 0.582, 20.279], [8.616, 4.586, 16.948], [2.948, 4.29, 20.764], [0.087, 2.973, 19.012], [0.905, 0.6, 18.516], [7.832, 6.629, 18.516], [10.19, 9.574, 24.085], [3.86, 6.125, 20.384], [0.84, 7.823, 24.506], [0.834, 0.827, 24.507], [4.94, 2.576, 24.085], [7.613, 7.844, 20.796], [0.838, 4.323, 24.506], [8.218, 4.372, 20.73], [3.647, 7.826, 24.448], [3.6, 9.595, 20.45], [10.189, 2.576, 24.083], [6.11, 10.061, 16.106], [5.393, 5.916, 19.135], [6.447, 1.124, 19.157], [6.414, 9.574, 22.686], [8.937, 6.077, 22.497], [4.764, 5.087, 14.383], [5.301, 2.919, 19.383], [5.097, 8.684, 17.568], [3.111, 8.774, 16.714], [0.686, 3.81, 13.908], [3.289, 1.769, 16.099], [9.93, 10.482, 12.65], [10.433, 0.24, 14.968], [2.61, 1.864, 18.465], [10.219, 0.718, 20.247], [9.562, 6.746, 16.646], [7.313, 0.93, 15.212], [1.139, 2.519, 15.764], [10.211, 5.888, 13.962], [6.082, 6.755, 14.551], [10.052, 3.185, 17.043], [1.262, 5.162, 11.227], [7.517, 8.517, 15.835], [6.518, 4.29, 17.792], [3.413, 6.915, 15.731], [7.519, 2.435, 13.024]]}, "structure_after_r2SCAN": {"cell_angstrom": [10.5, 10.5, 30.0], "elements": "Si Si O O Si O O Si O Si Si Si O O O O Si Si O O O O Si O O O O O Si O Si O O O O O Si O Si O Si O O O O O O O O O Si O Si Si Si Si O Si O O O O O Si Si O O O O O O Si O O O O O O Hf O O O O O Hf O O Hf O Hf O O Hf O O O Hf Hf O Hf Hf O O Hf O O O O Hf Hf O Hf Hf Hf O O O O Hf O O O O O O O Hf O Hf Hf O O Hf O O O O Hf Hf Hf O Hf O O La O O Zr La La O La O O La O O O O Zr O O La O O", "tags": "100111101110010111010010101001011010100111000111111010001110000100111010112212212112222221111121121222211212222121211112221111112122212121211122111111111111111111111", "positions_angstrom": [[7.628, 2.196, 14.587], [10.06, 7.42, 6.589], [2.42, 7.739, 7.727], [3.824, 7.795, 9.875], [7.08, 7.793, 14.061], [0.38, 3.492, 9.529], [6.174, 6.105, 10.022], [6.4, 3.985, 7.135], [6.393, 0.178, 11.283], [2.676, 0.349, 12.383], [8.144, 2.78, 11.554], [7.18, 6.887, 6.283], [9.618, 8.591, 7.641], [2.911, 4.207, 12.94], [2.889, 2.609, 8.651], [0.665, 9.507, 10.179], [10.336, 4.521, 10.611], [7.435, 5.02, 9.82], [6.654, 5.325, 6.193], [9.049, 5.417, 10.084], [2.307, 5.9, 5.932], [6.117, 7.909, 5.552], [2.91, 4.947, 11.517], [0.992, 3.598, 7.126], [3.821, 4.195, 10.371], [8.722, 7.001, 5.723], [1.896, 9.43, 12.522], [6.251, 1.048, 8.699], [8.091, 9.01, 8.006], [6.489, 3.216, 15.155], [3.432, 8.661, 8.578], [2.288, 0.918, 10.865], [2.54, 9.078, 18.589], [0.709, 1.144, 8.573], [7.135, 3.928, 10.984], [4.889, 4.062, 7.705], [9.877, 7.27, 13.397], [2.571, 5.163, 8.406], [4.986, 8.916, 6.177], [4.238, 10.412, 12.472], [1.592, 0.179, 9.571], [6.295, 9.23, 13.671], [0.806, 8.001, 5.685], [0.138, 6.085, 7.35], [6.625, 2.439, 6.554], [10.598, 7.688, 12.003], [8.258, 1.654, 10.389], [3.838, 4.01, 16.254], [9.635, 3.516, 11.755], [10.269, 8.194, 14.676], [4.966, 7.018, 10.739], [2.778, 10.134, 8.57], [0.422, 9.268, 11.795], [1.266, 2.675, 8.46], [3.678, 4.028, 8.772], [6.469, 0.862, 7.074], [3.971, 6.196, 11.77], [5.615, 9.647, 12.235], [2.707, 5.97, 18.646], [7.447, 4.266, 8.334], [7.717, 10.283, 7.018], [4.834, 8.659, 7.783], [3.55, 8.438, 5.49], [7.203, 0.5, 9.946], [1.484, 5.181, 7.18], [7.299, 7.582, 7.768], [2.259, 1.36, 13.55], [7.909, 9.605, 9.487], [8.301, 7.558, 13.064], [5.354, 0.035, 6.15], [5.692, 8.202, 11.518], [2.321, 7.546, 6.112], [1.841, 10.136, 16.388], [10.058, 0.862, 17.123], [3.694, 4.049, 24.268], [6.139, 7.543, 24.316], [7.795, 0.61, 20.654], [6.459, 5.791, 22.504], [7.576, 0.544, 22.784], [10.432, 5.817, 18.761], [3.738, 5.788, 22.308], [4.955, 7.767, 20.261], [2.442, 0.48, 20.686], [8.993, 9.291, 22.307], [7.576, 4.043, 22.79], [8.947, 7.544, 24.265], [3.693, 0.544, 24.259], [2.327, 7.54, 22.786], [6.134, 0.539, 24.309], [2.481, 5.434, 16.755], [4.264, 9.812, 15.355], [5.674, 0.792, 17.162], [9.048, 9.298, 20.084], [0.748, 4.704, 16.159], [8.94, 0.546, 24.26], [7.972, 2.193, 18.505], [1.116, 7.425, 19.081], [10.241, 5.791, 23.893], [1.406, 7.295, 16.951], [2.327, 4.043, 22.79], [4.992, 9.289, 23.888], [6.458, 2.294, 22.502], [1.213, 9.292, 22.506], [6.356, 7.595, 18.841], [2.475, 7.475, 20.69], [6.138, 4.038, 24.32], [7.413, 9.428, 18.668], [8.986, 2.297, 22.308], [4.99, 5.79, 23.896], [2.324, 0.543, 22.788], [3.737, 2.299, 22.309], [8.948, 5.978, 20.083], [7.579, 7.541, 22.789], [3.604, 2.131, 20.023], [1.208, 5.791, 22.499], [10.353, 8.963, 18.474], [9.212, 2.494, 14.89], [10.192, 7.606, 20.562], [9.166, 2.247, 20.134], [8.945, 4.049, 24.266], [3.74, 9.289, 22.303], [1.207, 2.292, 22.498], [4.928, 0.299, 20.091], [8.663, 4.342, 16.799], [3.002, 4.011, 20.581], [0.136, 2.788, 18.913], [0.982, 0.298, 18.362], [7.879, 6.373, 18.332], [10.24, 9.291, 23.895], [3.9, 5.854, 20.2], [0.889, 7.539, 24.316], [0.883, 0.543, 24.317], [4.989, 2.292, 23.894], [7.653, 7.573, 20.605], [0.888, 4.039, 24.316], [8.238, 4.1, 20.541], [3.696, 7.542, 24.258], [3.651, 9.317, 20.268], [10.238, 2.292, 23.892], [6.15, 9.792, 15.945], [5.436, 5.655, 18.956], [6.494, 0.848, 18.978], [6.463, 9.29, 22.496], [8.986, 5.794, 22.307], [4.831, 4.846, 14.264], [5.358, 2.638, 19.226], [5.129, 8.424, 17.395], [3.153, 8.532, 16.539], [0.702, 3.657, 13.857], [3.331, 1.546, 15.974], [9.963, 10.302, 12.534], [10.451, 0.073, 14.857], [2.66, 1.601, 18.305], [10.256, 0.442, 20.061], [9.59, 6.513, 16.457], [7.414, 0.668, 15.082], [1.169, 2.316, 15.695], [10.08, 5.74, 13.853], [6.133, 6.527, 14.003], [10.102, 2.954, 16.957], [1.262, 5.14, 11.208], [7.461, 8.156, 15.613], [6.575, 4.012, 17.665], [3.502, 6.667, 15.579], [7.55, 2.276, 12.935]]}, "run_times": ["melt and quench of 2 cells with the learned potential PET-MAD, 64 runs (165 atoms): 2,070 to 5,464 s each on 4 vCPUs (AMD EPYC, Intel Xeon).", "r²SCAN relaxation, 128 runs (165 atoms): 116 to 907 s each on 16 vCPUs (AMD EPYC, Intel Xeon).", "HSE06 single point, 4 runs (165 atoms): 551 to 879 s each on 16 vCPUs (AMD EPYC, Intel Xeon)."]}